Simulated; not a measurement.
{"material": "amorphous Al₀.₆Si₀.₄N₁.₁₃ on GaN", "family": "amorphous insulators on GaN and silicon carbide", "design": {"channel": "GaN", "host": "Al", "guest": "Si", "share": 0.4, "nitrogen": 1}, "what": "one cell of amorphous Al₀.₆Si₀.₄N₁.₁₃", "formula": "Al40N76Si27", "method": "Quenched from the melt with the learned potential PET-MAD, which also gave the vibrations, and relaxed with its cell in r²SCAN (our DFT code). The gap with vibrations is from one snapshot, so its difference from the gap at rest is noisy. A gap is at Γ. It passes over one filled level for every 20 anions, and up to as many empty ones that are spread over fewer than ten atoms. The optical permittivity is from r²SCAN in VASP.", "check_against_measurements": {"summary": "Barriers for holes were compared with 18 photoemission values from three groups, mostly of simple oxides on GaN. A change of insulator within one group's values was 0.63 eV off, against 1.03 eV for predicting no change, but among the metal oxides alone it was hardly better than predicting no change. Barriers for electrons failed the same check (1.6 eV off, no better than no change), and oxynitrides, the interface's own dipole and the other properties are unchecked.", "properties": {"barrier for holes": {"bar": "missed, with an error in a change of 0.63 eV, where 0.5 was allowed and predicting no change gives 1.03", "least_change_taken_as_resolved": "0.65 eV"}}, "failed": {"barrier for electrons": "an error in a change of 1.63 eV, against a bar of 0.50 and 1.60 for predicting no change"}}, "known_limit": "Against 12 measured cases on GaN and SiC, ten of this method's conduction edges were within about 0.8 eV, as often high as low. MgO's was about 3 eV too low, and that of an oxide of Al and Ti 1.5 eV too high. So a change in the barrier for electrons between insulators was no better than predicting none.", "caveats": ["By our own rule, a cell is partly crystallised if its cations' strongest Bragg peak is over half a perfect crystal's. Glassy ones have 0.15 to 0.4 of it, and some lie between.", "The hybrid's gaps of these glasses can miss those of real films by about 2 eV either way. Silica's is 9.9 eV against a measured 8.9 (Afanas'ev and Stesmans, 2000), and MgO's barriers on GaN are 2.3 eV for holes and 0.1 for electrons, against a measured 1.2 and 2.8 (Supardan and colleagues, 2019)."], "quench_ps": 13.8, "partly_crystallised": false, "density_g_cm3": 2.907, "optical_permittivity_zz": 4.043, "gap_ev": {"r2scan": 3.265, "hse06": 4.063, "dielectric_dependent_pbe0": 4.782, "dielectric_dependent_pbe0_with_vibrations": 4.663}, "cations": {"Al": {"anions_around": 4.125, "median_bond_angstrom": 1.901}, "Si": {"anions_around": 4.0, "median_bond_angstrom": 1.74}}, "largest_force_left_ev_angstrom": 0.036, "structure_from_learned_potential": {"lattice_angstrom": [[11.865, 0.0, 0.0], [0.0, 11.865, 0.0], [0.0, 0.0, 11.865]], "sites_fractional": [["N", 0.8499, 0.5684, 0.726], ["N", 0.1254, 0.3956, 0.7083], ["N", 0.3532, 0.1644, 0.4685], ["Al", 0.9603, 0.182, 0.4402], ["N", 0.1131, 0.1383, 0.7672], ["N", 0.1602, 0.5163, 0.051], ["Al", 0.6884, 0.5885, 0.2602], ["N", 0.7103, 0.246, 0.9984], ["N", 0.5393, 0.4291, 0.6948], ["Al", 0.416, 0.3655, 0.1827], ["N", 0.5229, 0.0631, 0.0057], ["N", 0.4623, 0.8597, 0.8502], ["N", 0.1148, 0.7614, 0.0103], ["Al", 0.3566, 0.136, 0.6277], ["N", 0.6066, 0.2507, 0.3784], ["N", 0.9109, 0.6087, 0.9647], ["Al", 0.9026, 0.8516, 0.6807], ["Si", 0.28, 0.6444, 0.5442], ["Al", 0.261, 0.9115, 0.5489], ["N", 0.2735, 0.0173, 0.6553], ["N", 0.9206, 0.1736, 0.86], ["Si", 0.0559, 0.1656, 0.905], ["Al", 0.1585, 0.7697, 0.7263], ["Al", 0.8211, 0.3033, 0.6398], ["Si", 0.406, 0.0521, 0.3744], ["N", 0.9316, 0.764, 0.4264], ["N", 0.5943, 0.8315, 0.427], ["N", 0.7411, 0.7263, 0.3184], ["Al", 0.9477, 0.9957, 0.0893], ["Al", 0.6109, 0.4716, 0.5493], ["Si", 0.6568, 0.6148, 0.9931], ["N", 0.5242, 0.6672, 0.0008], ["Al", 0.2453, 0.5836, 0.1751], ["N", 0.7368, 0.457, 0.3217], ["Al", 0.5544, 0.006, 0.1479], ["Al", 0.1956, 0.9024, 0.3274], ["Si", 0.5421, 0.7462, 0.8805], ["Si", 0.5759, 0.942, 0.5237], ["N", 0.2931, 0.0785, 0.9034], ["Al", 0.9178, 0.2907, 0.1972], ["Si", 0.0778, 0.1481, 0.2247], ["N", 0.3612, 0.5034, 0.2537], ["N", 0.2988, 0.29, 0.2745], ["Al", 0.0898, 0.6206, 0.9538], ["N", 0.3152, 0.4739, 0.8453], ["N", 0.1299, 0.5201, 0.2758], ["Al", 0.2491, 0.4257, 0.3277], ["Al", 0.0417, 0.8726, 0.9127], ["Si", 0.8062, 0.0433, 0.5698], ["N", 0.383, 0.6596, 0.4425], ["Si", 0.7866, 0.2199, 0.8739], ["N", 0.933, 0.7894, 0.8228], ["N", 0.3152, 0.7127, 0.1453], ["N", 0.7076, 0.722, 0.8975], ["Si", 0.2342, 0.2519, 0.1515], ["N", 0.9182, 0.9989, 0.6474], ["Al", 0.9681, 0.9237, 0.4099], ["Al", 0.7236, 0.7424, 0.4871], ["N", 0.5267, 0.674, 0.7508], ["N", 0.9126, 0.4323, 0.1275], ["N", 0.1223, 0.6193, 0.7966], ["Si", 0.6095, 0.7884, 0.2888], ["N", 0.6751, 0.9877, 0.612], ["Si", 0.0564, 0.7484, 0.4972], ["Si", 0.1788, 0.2761, 0.7692], ["Si", 0.8353, 0.4012, 0.4107], ["Si", 0.8781, 0.7601, 0.2923], ["Al", 0.5155, 0.2027, 0.4919], ["Si", 0.4518, 0.5693, 0.3512], ["N", 0.5692, 0.3785, 0.1804], ["N", 0.8934, 0.2876, 0.349], ["N", 0.6852, 0.0611, 0.2284], ["Si", 0.2091, 0.0235, 0.7796], ["Si", 0.5924, 0.1233, 0.313], ["Al", 0.2242, 0.229, 0.4031], ["Al", 0.6718, 0.3847, 0.0638], ["Si", 0.8738, 0.57, 0.1056], ["N", 0.144, 0.631, 0.4813], ["Al", 0.4598, 0.2986, 0.7299], ["Si", 0.0845, 0.5157, 0.4141], ["N", 0.6826, 0.6083, 0.5556], ["N", 0.551, 0.8528, 0.1775], ["N", 0.1348, 0.8645, 0.1967], ["Al", 0.0606, 0.3704, 0.5721], ["N", 0.7586, 0.1709, 0.6168], ["N", 0.7731, 0.7904, 0.6262], ["N", 0.6803, 0.126, 0.8254], ["N", 0.0994, 0.1361, 0.3673], ["N", 0.1181, 0.8804, 0.4598], ["N", 0.676, 0.4833, 0.9317], ["Al", 0.0121, 0.791, 0.131], ["N", 0.3075, 0.5459, 0.6417], ["N", 0.5232, 0.4584, 0.4153], ["Si", 0.6469, 0.1137, 0.6856], ["N", 0.3277, 0.3114, 0.0555], ["Al", 0.2391, 0.413, 0.9656], ["Al", 0.4684, 0.7236, 0.1354], ["N", 0.9517, 0.4882, 0.4748], ["Al", 0.6248, 0.3853, 0.8239], ["Al", 0.4302, 0.5397, 0.7422], ["N", 0.2024, 0.1113, 0.15], ["N", 0.1518, 0.8983, 0.8085], ["N", 0.7806, 0.3445, 0.792], ["Al", 0.826, 0.5412, 0.5765], ["N", 0.3009, 0.9208, 0.0445], ["N", 0.9101, 0.9025, 0.2545], ["N", 0.0264, 0.7573, 0.6353], ["N", 0.8669, 0.0466, 0.4332], ["N", 0.5409, 0.653, 0.2689], ["Al", 0.9748, 0.6563, 0.7435], ["Al", 0.9695, 0.1304, 0.7043], ["N", 0.5086, 0.2728, 0.8793], ["Al", 0.4361, 0.8039, 0.4522], ["N", 0.9344, 0.6715, 0.1928], ["N", 0.7614, 0.4011, 0.5395], ["N", 0.316, 0.2479, 0.7342], ["N", 0.4608, 0.8861, 0.5829], ["Al", 0.3558, 0.2258, 0.9142], ["N", 0.9072, 0.8622, 0.022], ["N", 0.9361, 0.1222, 0.1829], ["N", 0.5163, 0.1762, 0.6458], ["Al", 0.8226, 0.4918, 0.8556], ["Al", 0.0656, 0.4438, 0.1528], ["Si", 0.5956, 0.1651, 0.9391], ["N", 0.4617, 0.0929, 0.2488], ["N", 0.0898, 0.2896, 0.1748], ["Al", 0.4119, 0.9699, 0.9441], ["N", 0.1624, 0.3832, 0.4518], ["N", 0.1528, 0.2821, 0.915], ["N", 0.279, 0.7699, 0.6251], ["Si", 0.2278, 0.8112, 0.0952], ["Si", 0.2157, 0.0333, 0.028], ["Si", 0.2134, 0.5089, 0.7456], ["Si", 0.8495, 0.7561, 0.9325], ["Si", 0.6107, 0.382, 0.3211], ["Al", 0.4287, 0.8067, 0.7062], ["N", 0.541, 0.0538, 0.4391], ["N", 0.7292, 0.5835, 0.1128], ["N", 0.0702, 0.0361, 0.9852], ["N", 0.9691, 0.2468, 0.5891], ["Al", 0.6916, 0.6817, 0.7003], ["N", 0.3339, 0.9258, 0.395], ["Al", 0.8263, 0.0392, 0.277]]}, "structure_after_r2scan": {"lattice_angstrom": [[11.582, -0.096, -0.078], [-0.096, 12.027, -0.006], [-0.078, -0.006, 11.902]], "sites_fractional": [["N", 0.8386, 0.5747, 0.7257], ["N", 0.1213, 0.3961, 0.71], ["N", 0.3546, 0.1603, 0.4656], ["Al", 0.9614, 0.1828, 0.4391], ["N", 0.112, 0.1352, 0.7667], ["N", 0.1585, 0.5149, 0.0503], ["Al", 0.6848, 0.587, 0.2636], ["N", 0.7114, 0.2565, 0.9995], ["N", 0.5395, 0.4295, 0.6953], ["Al", 0.4171, 0.3724, 0.1816], ["N", 0.5264, 0.0641, 0.006], ["N", 0.4671, 0.8587, 0.8481], ["N", 0.1217, 0.7575, 0.0056], ["Al", 0.3537, 0.1369, 0.6236], ["N", 0.6068, 0.2507, 0.3776], ["N", 0.9096, 0.6089, 0.9676], ["Al", 0.8986, 0.8526, 0.6829], ["Si", 0.2794, 0.6453, 0.5468], ["Al", 0.2735, 0.9081, 0.5493], ["N", 0.2758, 0.0153, 0.6544], ["N", 0.9223, 0.1777, 0.8594], ["Si", 0.0585, 0.1599, 0.9045], ["Al", 0.1586, 0.7705, 0.7278], ["Al", 0.8253, 0.3052, 0.6439], ["Si", 0.4044, 0.0492, 0.3714], ["N", 0.9206, 0.7608, 0.4317], ["N", 0.6003, 0.8342, 0.4243], ["N", 0.7404, 0.7246, 0.3115], ["Al", 0.9687, 0.9773, 0.1139], ["Al", 0.6082, 0.47, 0.5477], ["Si", 0.6497, 0.6132, 0.998], ["N", 0.5139, 0.6657, 0.0013], ["Al", 0.2407, 0.5864, 0.1761], ["N", 0.7378, 0.459, 0.3256], ["Al", 0.5524, 0.0056, 0.1476], ["Al", 0.1912, 0.8948, 0.3225], ["Si", 0.5464, 0.7463, 0.8825], ["Si", 0.5769, 0.9414, 0.5217], ["N", 0.2967, 0.078, 0.9007], ["Al", 0.9153, 0.284, 0.1949], ["Si", 0.0805, 0.15, 0.226], ["N", 0.3595, 0.5073, 0.2484], ["N", 0.3016, 0.2944, 0.2741], ["Al", 0.0902, 0.6183, 0.9517], ["N", 0.315, 0.4762, 0.846], ["N", 0.1261, 0.5177, 0.2752], ["Al", 0.2501, 0.4269, 0.3254], ["Al", 0.042, 0.8753, 0.9135], ["Si", 0.8077, 0.0422, 0.5723], ["N", 0.3832, 0.6585, 0.4442], ["Si", 0.7888, 0.227, 0.8766], ["N", 0.9289, 0.7906, 0.8252], ["N", 0.3068, 0.7211, 0.1601], ["N", 0.7036, 0.7259, 0.916], ["Si", 0.237, 0.2539, 0.1504], ["N", 0.9236, 0.9959, 0.6461], ["Al", 0.9623, 0.9227, 0.4172], ["Al", 0.7365, 0.742, 0.4831], ["N", 0.5305, 0.6738, 0.7511], ["N", 0.9054, 0.4275, 0.1244], ["N", 0.1187, 0.6191, 0.7959], ["Si", 0.6105, 0.7895, 0.2871], ["N", 0.6722, 0.9936, 0.6141], ["Si", 0.0527, 0.7481, 0.5002], ["Si", 0.1763, 0.275, 0.7651], ["Si", 0.8352, 0.3974, 0.4119], ["Si", 0.8789, 0.7609, 0.2912], ["Al", 0.5187, 0.1974, 0.4911], ["Si", 0.4495, 0.5701, 0.3504], ["N", 0.5721, 0.3815, 0.181], ["N", 0.8912, 0.2863, 0.3469], ["N", 0.6848, 0.0644, 0.2266], ["Si", 0.2096, 0.0222, 0.7774], ["Si", 0.5917, 0.1247, 0.3105], ["Al", 0.2295, 0.2327, 0.4026], ["Al", 0.683, 0.3959, 0.07], ["Si", 0.8718, 0.5664, 0.1073], ["N", 0.1407, 0.6332, 0.481], ["Al", 0.4596, 0.2978, 0.7266], ["Si", 0.0857, 0.5159, 0.4143], ["N", 0.6849, 0.6058, 0.5447], ["N", 0.5502, 0.8535, 0.1765], ["N", 0.1236, 0.8776, 0.1847], ["Al", 0.0637, 0.3709, 0.5695], ["N", 0.7735, 0.1673, 0.6327], ["N", 0.7672, 0.7934, 0.6255], ["N", 0.6795, 0.1325, 0.8297], ["N", 0.1024, 0.1422, 0.3675], ["N", 0.1159, 0.8756, 0.4562], ["N", 0.6725, 0.4874, 0.9314], ["Al", 0.0152, 0.7749, 0.1203], ["N", 0.3052, 0.547, 0.6432], ["N", 0.5187, 0.4576, 0.4125], ["Si", 0.6495, 0.1157, 0.69], ["N", 0.33, 0.3157, 0.0559], ["Al", 0.2408, 0.4141, 0.966], ["Al", 0.4638, 0.7257, 0.1362], ["N", 0.9529, 0.4835, 0.4772], ["Al", 0.6229, 0.3846, 0.8284], ["Al", 0.4316, 0.5386, 0.7434], ["N", 0.2051, 0.1151, 0.1471], ["N", 0.1534, 0.8974, 0.8092], ["N", 0.7838, 0.3499, 0.7946], ["Al", 0.826, 0.5363, 0.5753], ["N", 0.3064, 0.9233, 0.0442], ["N", 0.9059, 0.9021, 0.2617], ["N", 0.0235, 0.7579, 0.6371], ["N", 0.865, 0.0477, 0.4349], ["N", 0.5374, 0.6556, 0.2688], ["Al", 0.9684, 0.6608, 0.7444], ["Al", 0.9621, 0.1324, 0.7034], ["N", 0.5044, 0.2733, 0.878], ["Al", 0.4392, 0.8014, 0.4435], ["N", 0.9355, 0.6681, 0.1955], ["N", 0.7595, 0.3959, 0.5411], ["N", 0.3124, 0.2489, 0.723], ["N", 0.457, 0.8824, 0.5767], ["Al", 0.3496, 0.2283, 0.914], ["N", 0.9134, 0.8565, 0.0282], ["N", 0.9395, 0.1156, 0.1857], ["N", 0.5193, 0.1784, 0.6444], ["Al", 0.8187, 0.4973, 0.8561], ["Al", 0.0629, 0.44, 0.1513], ["Si", 0.5949, 0.1704, 0.9426], ["N", 0.4581, 0.0906, 0.2465], ["N", 0.0886, 0.2889, 0.1705], ["Al", 0.4167, 0.9703, 0.9395], ["N", 0.1678, 0.3881, 0.4517], ["N", 0.1612, 0.2785, 0.9116], ["N", 0.2793, 0.7678, 0.6277], ["Si", 0.2282, 0.8169, 0.0935], ["Si", 0.2201, 0.0347, 0.0271], ["Si", 0.2102, 0.5101, 0.7468], ["Si", 0.8485, 0.7571, 0.9378], ["Si", 0.6095, 0.3811, 0.3218], ["Al", 0.4336, 0.8036, 0.704], ["N", 0.5429, 0.0524, 0.4366], ["N", 0.7237, 0.5726, 0.1162], ["N", 0.0719, 0.0328, 0.9849], ["N", 0.9742, 0.2467, 0.5862], ["Al", 0.6905, 0.6774, 0.6873], ["N", 0.3334, 0.9219, 0.3894], ["Al", 0.826, 0.0384, 0.278]]}, "run_times": ["r²SCAN and HSE06 on the channel's crystal in our DFT code (4 atoms): 11 s on 16 vCPUs (Intel Xeon).", "melt, quench and vibrations of the glass with PET-MAD, 6 runs (143 atoms): 4,135 to 4,321 s each on 4 vCPUs (AMD EPYC).", "r²SCAN relaxation of the glass in our DFT code, 6 runs (143 atoms): 68 to 460 s each on 16 vCPUs (AMD EPYC).", "levels of the glass in our DFT code, once with HSE06 and twice with dielectric-dependent PBE0, 6 runs (143 atoms): 167 to 442 s each on 16 vCPUs (AMD EPYC, Intel Xeon).", "melt and quench of the insulator on the channel with PET-MAD, 10 runs (319 atoms): 769 to 3,129 s each on 16 vCPUs (AMD EPYC, Intel Xeon).", "r²SCAN relaxation of the stack in our DFT code, 10 runs (409 atoms): 404 to 847 s each on 16 vCPUs (AMD EPYC, Intel Xeon)."]}